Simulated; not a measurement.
{"formula": "RbTi2Br9", "space_group": "P2/c", "property": "point defect", "of": {"defect": "Rb vacancy"}, "method": {"name": "HSE06 supercell at one k-point, with the atoms held where r²SCAN+rVV10 left them after a search in PBEsol, and corrected for its size", "program": "VASP 6.6.1, with our DFT code for the band gap and the permittivities, and pydefect 0.10.1 for the correction", "known_error": "This sort of defect wasn't checked systematically, but donors' levels deeper than 0.1 eV were 0.3 eV from measured ones on average, and anion vacancies' 0.5 eV; it binds localised holes less deeply than our study in r²SCAN, by up to 2 eV in the widest gaps."}, "notes": ["Charges from +1 to −1 were calculated, in a supercell of 48 atoms whose images lie 11.6 Å apart. There, at one mean-value k-point, away from Γ, VASP relaxed six defect structures with PBEsol, and then, with r²SCAN+rVV10, the best at each charge that the defect held. A relaxation stops, often at its first step in the second functional, once it is predicted to gain under 4 meV more in the first or 8 meV in the second, and that gain is counted. One that runs out of steps may have up to 50 meV left. The size correction (after Kumagai and Oba) uses a static permittivity of 6.6 to 10.7 by axis.", "The remaining notes are on the crystal's structure and ground state.", "The gap of a halide in r²SCAN+rVV10 is typically 25 to 35% too narrow, by our tests."], "caution": "Some of these results are doubtful; see the notes after them.", "structure": {"cell": {"a": 9.571, "b": 6.518, "c": 12.564, "beta": 113.09}, "sites": [["Rb", "2e", 0, 0.0856, 0.25], ["Ti", "4g", 0.3233, 0.245, 0.6321], ["Br", "2f", 0.5, 0.4571, 0.25], ["Br", "4g", 0.1067, 0.3985, 0.6534], ["Br", "4g", 0.2036, 0.0782, 0.0553], ["Br", "4g", 0.2944, 0.4022, 0.4541], ["Br", "4g", 0.4112, 0.0904, 0.8443]], "relaxed_in": "r²SCAN+rVV10", "starting_structure": "a guess, made by putting other elements into another crystal's structure, and relaxing or resizing it with learned potentials"}, "values": {"host_band_gap_eV": 2.69, "stable_charges": [0, -1], "further_charges_may_be_stable": true, "transition_levels": [{"charges": "0/-1", "above_valence_band_eV": null, "below_conduction_band_eV": null}]}, "ground_state": {"method": "r²SCAN+rVV10", "program": "our DFT code", "energy_above_hull_meV_per_atom": 5, "magnetic_order": "none"}, "notes_on_the_results": {"notes": ["VASP then ran HSE06 on two of the defect's structures and on the perfect cell, with the atoms held. Those are the states that were stable in r²SCAN or might become so, and the hybrid hasn't tested any other charge. The valence-band top is the perfect cell's highest level, moved by r²SCAN's step from its k-point to the true top, and the gap of 2.7 eV is HSE06's by our DFT code.", "As the Fermi level rises through the gap, the defect's charge goes from 0 to −1. (0/−1) isn't settled: at a charge of 0, the study in r²SCAN, with self-interaction taken out, traps its hole, and the hybrid binds it less than that study does, and by under 0.6 eV if at all, on a structure from that study. It isn't known whether the defect can turn positive.", "Counting from the valence-band top, the study from r²SCAN+rVV10's energies, in the same gap, has (0/−1) at 0.77 eV. That study's energy at a charge of 0 isn't plain r²SCAN's, whose self-interaction tends to spread a carrier. The trapped hole's energy is taken from its orbital, as calculated in the same structure without that carrier.", "At a charge of −1, its 12 nearest Br (at first 3.62 to 3.85 Å away) move by under 0.05 Å on average.", "With self-interaction taken out, the study in r²SCAN traps a hole 0.77 eV from the valence-band top, at a charge of 0. Methods can differ by half an eV or more on such a carrier, even on one structure.", "These further numbers aren't settled. A state at a charge of 0 isn't counted, since a carrier is bound less than in r²SCAN with its self-interaction taken out. If it is counted, then by HSE06's own states, at 0 and −1, (0/−1) lies 0.38 eV above the valence-band top.", "No starting structure put a second hole into the first one's distortion, so a state with two may lie lower than any here, which would deepen its level or add one.", "HSE06 often makes so wide a gap too narrow, by a few tenths of an eV or, in the widest, by over 2 eV, so levels may lie further from one edge or both than is given, and one just inside the true gap may be missed."]}, "run_times": {"this_property": ["Our DFT code, r²SCAN single point (24 atoms, 12 k-points): 10 s on 4 vCPUs (Intel Xeon).", "Our DFT code, r²SCAN single point (24 atoms, 60 k-points): 14 s on 16 vCPUs (Intel Xeon).", "Our DFT code, r²SCAN single point with band energies, 4 runs (24 atoms): from 10 s (45 k-points, bands at 4 k-points) to 16 s (12 k-points, bands at 55 k-points) on 16 vCPUs, summing to 54 s.", "Our DFT code, HSE06 single point with band energies (24 atoms, 12 k-points, bands at 3 k-points): 2.4 min on 32 vCPUs (Intel Xeon).", "Our DFT code, r²SCAN DFPT Γ-point phonons, permittivity and Born charges with their ground state (24 atoms, 24 k-points, further k-points of its own for the field's response): 94 s on 16 vCPUs (AMD EPYC).", "pydefect, finite-size charge corrections, 17 runs: 2 to 4 s each on 4 vCPUs, summing to 43 s.", "Its runs, timed or not, include those on the perfect crystal, and the semilocal search for the defect's structures."]}}